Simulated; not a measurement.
{"formula": "CuInIBr3", "space_group": "P1", "property": "spin–orbit splittings at the band edges", "method": {"name": "r²SCAN with spin–orbit coupling", "program": "dft", "known_error": "In our tests on 11 semiconductors with no atom heavier than tellurium, r²SCAN's split-off energies were typically 5% under the measured ones (in Carrier and Wei, arXiv:cond-mat/0403409), while its gaps are usually too narrow, and its spin splittings have had only one test against measurement (Sakano et al., arXiv:1205.3005)."}, "notes": ["The bands, and so the gap, were made self-consistent with spin–orbit coupling, with no atom moved.", "Coordinates of k are in the reciprocal axes of the conventional cell.", "The remaining notes are on the crystal's structure and ground state.", "r²SCAN binds monovalent Cu in halides too weakly against divalent Cu and the metal, by 0.3 to 0.5 eV for each Cu atom in our tests against measurement. So it makes the real CuCl, CuBr and CuI unstable, and halides with less Cu too stable.", "r²SCAN+rVV10 puts Cu's and Ag's filled d levels too high, so such a compound's gap is typically 1 to 2 eV too narrow, and can close."], "caution": "Some of these results are doubtful; see the notes after them.", "structure": {"cell": {"a": 5.758, "b": 5.817, "c": 6.942, "alpha": 66.6, "beta": 65.55, "gamma": 89.65}, "sites": [["Cu", "1a", 0, 0, 0], ["In", "1a", 0.7436, 0.2411, 0.5061], ["I", "1a", 0.1567, 0.6352, 0.2414], ["Br", "1a", 0.3556, 0.3692, 0.7655], ["Br", "1a", 0.617, 0.116, 0.245], ["Br", "1a", 0.871, 0.8623, 0.7626]], "relaxed_in": "r²SCAN+rVV10", "starting_structure": "a calculated one from the Open Quantum Materials Database"}, "values": {"r²SCAN_gap_without_the_coupling_eV": 1.48, "r²SCAN_gap_with_the_coupling_eV": 1.44, "valence_top_at": "near k = (0, 0.01, 0.01)", "conduction_bottom_at": "near k = (0, 0.01, 0.01)", "valence_split_off_energy_eV": 0.1, "valence_spin_splitting_meV": 5, "valence_spin_splitting_coefficient_α_eV_Å": 0.1, "conduction_spin_splitting_meV": 6, "conduction_spin_splitting_coefficient_α_eV_Å": 0.25}, "ground_state": {"method": "r²SCAN+rVV10", "program": "dft", "energy_above_hull_meV_per_atom": 61, "magnetic_order": "none"}, "notes_on_the_results": {"notes": ["r²SCAN's gap with the coupling, 1.44 eV, is well under HSE06's with spin–orbit coupling, 2.44, which can make the spin splittings many times too large.", "Without the coupling, the valence edge at Γ has three levels within 108 meV. With it, the second pair of levels there lies 84 meV lower than the first, and the third 167 meV lower. That fits one threefold level which the crystal field has split, with a split-off energy of 100 meV, though the levels' orbitals weren't examined.", "Without the coupling, the conduction edge isn't a threefold level that lies clear of the other bands, so it gets no split-off energy.", "Spins at the valence edge: the band's two branches lie 4.5 meV apart. The edge lies 0.039 Å⁻¹ from Γ, where time reversal makes them meet, and under 1 meV higher than the band there. Near Γ they part by 2αk, with a linear coefficient α of 0.10 eV Å roughly along [1 0 −2], 0.07 roughly along [1 3 −1], and next to nothing at right angles to both. The spins mix Rashba's pattern with a radial one. Their component along any one axis makes up at most 83% of their squared length, with each direction of k weighted by its splitting squared. But the spin–orbit field that splits the branches keeps less to one axis than the spins do, since they follow it more fully along some axes than along others. The field's share, which is the largest α² over the sum of α² along α's three principal axes, is 69%, and counts as the overall share. Rashba's pattern makes up 65% of the spins' squared length, with the same weights.", "Spins at the conduction edge: the band's two branches lie 5.8 meV apart. The edge lies 0.013 Å⁻¹ from Γ, where time reversal makes them meet, and 1.2 meV lower than the band there. Near Γ they part by 2αk, with a linear coefficient α of 0.25 eV Å roughly along [0 1 3], 0.14 roughly along [1 −2 1], and next to nothing at right angles to both. The spins mix Rashba's pattern with Dresselhaus's. Their component along any one axis makes up at most 75% of their squared length, with each direction of k weighted by its splitting squared. Rashba's pattern makes up 85% of the spins' squared length, with the same weights."]}, "run_times": {"this_property": ["r²SCAN single point, 2 runs (6 atoms): 12 s (4×4×4 k-mesh) and 26 s (240 k-points) on 4 vCPUs (Intel Xeon).", "r²SCAN single point with band energies (6 atoms, 4×4×4 k-mesh, bands at 196 k-points): 15 s on 16 vCPUs (Intel Xeon).", "r²SCAN single point with band energies (6 atoms, 4×4×4 k-mesh, bands at 7 k-points): 17 s on 4 vCPUs (Intel Xeon).", "r²SCAN+SOC single point with band energies (6 atoms, 4×4×4 k-mesh, with a search for the band edges over many further k-points): 68 s on 16 vCPUs (Intel Xeon).", "Together these used 26 vCPU-minutes."]}}